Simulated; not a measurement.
{"formula": "C20H14BrClN2O2", "space_group": "P-1", "property": "refractive index and optical absorption", "method": {"name": "r²SCAN+rVV10 by independent particles, moved to HSE06's gap, without excitons, local fields, phonons or spin–orbit coupling", "program": "dft", "known_error": "In our tests on three crystals of molecules or rare-gas atoms the refractive index was 6 to 9% too high, partly because their relaxed cells are denser than the measured ones."}, "notes": ["Local fields, which are strong in a molecule or a molecular ion, would lower the index most along its bonds, and can halve the birefringence, though they hardly changed a carbonate's.", "The onsets rest on HSE06's gap, which is too narrow in such crystals, and leave out excitons, which lower a real edge and so take back much of that error, or reverse it. In our two tests, that gap lay 0.3 and 0.4 eV above the measured edge of absorption.", "Coordinates of k are in the reciprocal axes of the conventional cell.", "The remaining notes are on the crystal's structure and ground state.", "In a crystal of molecules, the gap in r²SCAN+rVV10 was typically 35 to 45% narrower than by G₀W₀ in our tests."], "caution": "Some of these results are doubtful; see the notes after them.", "values": {"refractive_index_at_long_wavelengths": 1.88, "electronic_permittivity": 3.52, "refractive_index_at_589_nm": 1.97, "refractive_index_at_589_nm_by_polarisation": {"nearly perpendicular to the bc plane": 1.64, "at 49° from b": 1.99, "at 30° from c": 2.22}, "birefringence_at_long_wavelengths": 0.452, "birefringence_at_589_nm": 0.578, "abbe_number": 11, "onset_of_direct_absorption_at_1_per_μm_eV": 3.39, "onset_above_band_gap_eV": 0.04, "onset_of_direct_absorption_at_10_per_μm_eV": 3.39, "direct_absorption_at_589_nm_per_μm": 0, "efficiency_of_an_ideal_solar_cell_0.5_μm_thick_by_direct_absorption_percent": 1.0}, "structure": {"cell": {"a": 6.956, "b": 10.578, "c": 12.291, "alpha": 71.08, "beta": 83.63, "gamma": 86.1}, "sites": [["C", "2i", 0.0672, 0.2451, 0.2436], ["C", "2i", 0.0688, 0.3705, 0.1598], ["C", "2i", 0.1388, 0.6781, 0.2344], ["C", "2i", 0.1541, 0.6636, 0.3489], ["C", "2i", 0.1538, 0.8047, 0.1531], ["C", "2i", 0.1818, 0.9156, 0.1843], ["C", "2i", 0.1846, 0.7732, 0.3837], ["C", "2i", 0.1982, 0.9026, 0.3003], ["C", "2i", 0.2229, 0.0207, 0.3335], ["C", "2i", 0.2262, 0.1562, 0.2459], ["C", "2i", 0.2265, 0.4078, 0.0779], ["C", "2i", 0.2807, 0.0751, 0.5966], ["C", "2i", 0.3062, 0.1919, 0.635], ["C", "2i", 0.3144, 0.3243, 0.562], ["C", "2i", 0.3233, 0.1651, 0.7527], ["C", "2i", 0.3436, 0.4266, 0.6051], ["C", "2i", 0.3563, 0.2659, 0.7967], ["C", "2i", 0.3695, 0.3958, 0.7213], ["C", "2i", 0.3862, 0.1948, 0.1647], ["C", "2i", 0.3854, 0.3199, 0.0807], ["H", "2i", 0.056, 0.562, 0.8422], ["H", "2i", 0.059, 0.7857, 0.6955], ["H", "2i", 0.1152, 0.5921, 0.2088], ["H", "2i", 0.1386, 0.5665, 0.4142], ["H", "2i", 0.1896, 1.0134, 0.1197], ["H", "2i", 0.2198, 0.8397, 0.5054], ["H", "2i", 0.2259, 0.5054, 0.0124], ["H", "2i", 0.2681, 0.1963, 0.4237], ["H", "2i", 0.3, 0.3508, 0.4702], ["H", "2i", 0.3109, 0.063, 0.8095], ["H", "2i", 0.3485, 0.5296, 0.5502], ["H", "2i", 0.3729, 0.2442, 0.8876], ["H", "2i", 0.5115, 0.1275, 0.1686], ["H", "2i", 0.5097, 0.3486, 0.0177], ["O", "2i", 0.1971, 0.7508, 0.4965], ["O", "2i", 0.2768, 0.9603, 0.663], ["N", "2i", 0.2379, 0.9998, 0.4423], ["N", "2i", 0.2619, 0.1026, 0.481], ["Br", "2i", 0.1262, 0.8237, 0.9961], ["Cl", "2i", 0.4283, 0.5233, 0.7705]], "relaxed_in": "r²SCAN+rVV10", "starting_structure": "a measured one from the Crystallography Open Database"}, "ground_state": {"method": "r²SCAN+rVV10", "program": "dft", "energy_above_hull_meV_per_atom": 299, "magnetic_order": "none"}, "notes_on_the_results": {"notes": ["Every transition is moved up by 0.74 eV, which makes the least direct gap 3.39 eV, as in HSE06. The band gap in HSE06 is 3.35 eV, and without phonons nothing is absorbed between the two.", "The transition across r²SCAN+rVV10's least direct gap, at a point near k = (0.17, 0.12, −0.06), is weak: its Kane energy 2|p|²/m is 0.30 eV, as a mean over polarisations. The first transition at that point whose mean Kane energy is 1 eV or more lies 0.65 eV higher. But absorption is strong just above that gap, so the transition across the least direct gap doesn't describe the edge.", "Some polarisation reaches 1 per μm at 3.39 eV, but from 3.64 to 3.94 eV none does, and only at 4.09 eV do they all. The first polarisation lies at 33° from b and the last at 49° from b, 59° apart. In between, the strongest absorption falls back to 0.00 per μm, at 3.73 eV.", "Up to 10 eV, the mean ε₂, smoothed by 0.1 eV, has 5 peaks, of which the lowest in energy and the most prominent are 4.3 at 4.1 eV, 1.9 at 4.6 eV, 3.1 at 5.3 eV and 6.3 at 6.0 eV.", "A weaker band lies below the main absorption, and the onset at 1 per μm may be either's.", "The remaining notes are on the crystal's structure and ground state.", "Its volume ends 7% smaller than in the measured structure from which it began. The calculation leaves out thermal and zero-point expansion."]}, "run_times": {"this_property": ["HSE06 single point with band energies (80 atoms, 8 k-points, bands at 6 k-points): 36 s on 32 vCPUs (Intel Xeon).", "r²SCAN+rVV10 single point with independent-particle optics (80 atoms, 24 k-points, 330 bands, k·p interpolation between the k-points): 70 s on 16 vCPUs (Intel Xeon).", "r²SCAN+rVV10 single point with independent-particle optics (80 atoms, 24 k-points, 1 k-point for the optics, 114 empty bands): 68 s on 16 vCPUs (Intel Xeon).", "Together these used 56 vCPU-minutes."]}}